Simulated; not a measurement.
{"formula": "Ba8Ni6N7", "space_group": "C2/c", "property": "magnetic ordering temperature, exchange couplings and magnons", "method": {"name": "r²SCAN linear response, with a classical Monte Carlo", "program": "The DFT code and UppASD 6.0.2"}, "notes": ["These values belong to the calculated collinear order, which may well not be the real one, and another order would have others.", "The spins are turned slightly, with all the electrons free to relax, and the energy is mapped on E = −Σ J e·e over pairs of unit vectors, so a positive J favours parallel spins.", "The model leaves out anisotropy, which can hold a collinear order against a small gain.", "The Curie–Weiss temperature is much rougher than an ordering temperature, and can have the wrong sign where couplings compete.", "A coupling's neighbours are the number of such pairs that an atom of its first site has, on average.", "An element's sites are numbered as they come in the structure.", "The remaining notes are on the crystal's structure and ground state.", "r²SCAN can choose the wrong magnetic order, or give one to a crystal that really has none."], "caution": "Some of these results are doubtful; see the notes after them.", "values": {"curie_temperature_K": null, "mean_field_temperature_K": null, "curie_weiss_temperature_K": 28, "model_keeps_the_order": false, "magnon_bandwidth_meV": null, "mean_spins_with_what_they_induce_μB": {"Ni1": 0.49, "Ni2": 0.72, "Ni3": 0.54}, "chief_couplings": [{"pair": "Ni1–Ni2", "distance_Å": 2.57, "neighbours": 0.5, "spins": "parallel", "J_meV": 24.2}, {"pair": "Ni1–Ni2", "distance_Å": 2.57, "neighbours": 0.5, "spins": "opposed", "J_meV": 8.3}, {"pair": "Ni1–Ni2", "distance_Å": 5.06, "neighbours": 0.5, "spins": "opposed", "J_meV": 1.0}, {"pair": "Ni1–Ni2", "distance_Å": 5.06, "neighbours": 0.5, "spins": "parallel", "J_meV": -0.7}, {"pair": "Ni1–Ni2", "distance_Å": 5.96, "neighbours": 0.5, "spins": "opposed", "J_meV": -9.8}, {"pair": "Ni1–Ni2", "distance_Å": 5.96, "neighbours": 0.5, "spins": "parallel", "J_meV": -4.7}, {"pair": "Ni2–Ni3", "distance_Å": 3.52, "neighbours": 0.5, "spins": "parallel", "J_meV": 37.6}, {"pair": "Ni2–Ni3", "distance_Å": 6.99, "neighbours": 0.5, "spins": "opposed", "J_meV": -14.7}, {"pair": "Ni1–Ni1", "distance_Å": 3.55, "neighbours": 1, "spins": "parallel", "J_meV": 52.2}, {"pair": "Ni1–Ni3", "distance_Å": 5.96, "neighbours": 0.5, "spins": "opposed", "J_meV": -15.6}, {"pair": "Ni2–Ni2", "distance_Å": 10.5, "neighbours": 1, "spins": "opposed", "J_meV": -27.6}]}, "structure": {"cell": {"a": 9.517, "b": 16.61, "c": 12.004, "beta": 107.03}, "sites": [["Ba", "4e", 0, 0.2473, 0.25], ["Ba", "4e", 0, 0.9177, 0.25], ["Ba", "8f", 0.0651, 0.298, 0.6033], ["Ba", "8f", 0.0855, 0.4678, 0.1429], ["Ba", "8f", 0.207, 0.0896, 0.1001], ["Ni", "8f", 0.1391, 0.0793, 0.3858], ["Ni", "8f", 0.2475, 0.119, 0.6013], ["Ni", "8f", 0.2479, 0.2085, 0.8669], ["N", "4c", 0.25, 0.25, 0], ["N", "4e", 0, 0.0851, 0.25], ["N", "4e", 0, 0.5922, 0.25], ["N", "8f", 0.1946, 0.4418, 0.5001], ["N", "8f", 0.238, 0.1691, 0.7286]], "relaxed_in": "r²SCAN", "starting_structure": "a calculated one from the Materials Project"}, "ground_state": {"method": "r²SCAN", "program": "dft", "energy_above_hull_meV_per_atom": null, "magnetic_order": "ferrimagnetic"}, "notes_on_the_results": {"notes": ["In this calculation it is an insulator, with a gap of 0.18 eV. That is judged on a k-mesh, between whose points so narrow a gap may close. The moments on Ni3 (0.20 μB), N2 (0.23 μB), N4 (0.15 μB) and N5 (0.24 μB) count as induced, and not as spins. Induced moments are by Hirshfeld's partitioning.", "All of one atom's couplings add up to: Ni1 +75.8, Ni2 +53.6, Ni3 +81.9 meV. In such a sum each counts as positive where it favours this order. The model fades them out between 7 and 14 Å, and each sum is of the faded ones, though the chief couplings are given whole. Pairs that the crystal's symmetry relates have different couplings in this order, which no Heisenberg model on a rigid lattice would give. The couplings are therefore averaged, and then add up to: Ni1 +67.0, Ni2 +44.8, Ni3 +81.9 meV. In the model, parallel spins lie 20 meV per spin above this order, with the structure held.", "Cooled in UppASD, the model ends in another collinear order, 0.36 meV per spin below this order. That gain is 1.2% of the cooled state's energy. In that state the Ni1–Ni2 pairs at 4.97 Å that are opposed in this order have a mean cosine of +1.00, and the Ni1–Ni1 pairs at 5.07 Å that are parallel in this order have a mean cosine of −1.00. That is for the averaged couplings. With those that were calculated, a small turn lowers this order's energy.", "In a classical Monte Carlo (UppASD) the cooled state orders at 63 K, against 257 K in mean field. Since that state isn't the collinear order that was calculated, neither of its temperatures is given as a value. In a ferrimagnet the Curie–Weiss temperature describes only the susceptibility far above the transition, and says little about the transition itself.", "The response is on a k-mesh of 36 points, with a smearing of 0.05 eV. The DFT code warned that this smearing is too wide for a gap on that mesh, so the couplings may be far from those at 0 K.", "With the same couplings, quantum spins that all had one S would have mean-field and Curie–Weiss temperatures (S + 1)/S times as large as these classical ones. But the model's moments differ in size, and if the real spins do too, no such factor holds.", "For Cr, Mn, Fe and Ni, r²SCAN's couplings are usually too strong (judging by Alaei et al., arXiv:2504.15764). Classical spins order too low, which partly hides that in the temperature.", "The remaining notes are on the crystal's structure and ground state.", "The energy above the hull isn't given, since it didn't pass our checks.", "In its magnetic order, a distortion shifts atoms by up to 0.02 Å, which is averaged out in the structure that is given.", "Calculated moments can open a gap as narrow as this crystal's in one that is really a metal, as r²SCAN's do in TaSe₂, though a real gap may also be wider."]}, "run_times": {"this_property": ["r²SCAN single point (42 atoms, 3×3×3 k-mesh, spin-polarised, light settings): 43 s on 16 vCPUs (AMD EPYC).", "r²SCAN single point with exchange couplings (42 atoms, 36 k-points, spin-polarised): 5.7 min on 60 vCPUs (Intel Xeon).", "UppASD, classical Heisenberg Monte Carlo temperature scan with the model's ground state (10 spins and 612 couplings per cell, supercells of some thousands of spins): 3.9 min on 2 vCPUs (AMD EPYC).", "Together these used 6.1 vCPU-hours."]}}